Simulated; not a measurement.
{"formula": "CrThSe3", "space_group": "Pnma", "property": "magnetic ordering temperature, exchange couplings and magnons", "method": {"name": "r²SCAN fit to collinear orders' energies, with a classical Monte Carlo", "program": "The DFT code and UppASD 6.0.2", "known_error": "On insulators in our tests, it came within a quarter of the measured ordering temperature for 8 of 17, and was mostly too high."}, "notes": ["The couplings are from the energies of collinear orders, with the relaxed crystal held. 20 runs were made, in cells of up to 40 atoms. The k-meshes have 24 to 54 points.", "The Curie–Weiss temperature is much rougher than an ordering temperature, and can have the wrong sign where couplings compete.", "A coupling's neighbours are the number of such pairs that an atom of its first site has, on average.", "With the same couplings, quantum spins S would have mean-field and Curie–Weiss temperatures (S + 1)/S times as large as these classical ones.", "For Cr, Mn, Fe and Ni, r²SCAN's couplings are about 1.2 to 2.2 times too strong (judging by Alaei et al., arXiv:2504.15764). Classical spins order too low, which partly hides that in the temperature.", "The values leave out spin–orbit coupling.", "The remaining notes are on the crystal's structure and ground state.", "r²SCAN can choose the wrong magnetic order, or give one to a crystal that really has none.", "r²SCAN puts the magnetic metals Cr, Fe and Co too low in energy beside many of their compounds, so this crystal's energy above the hull may be too high."], "caution": "Some of these results are doubtful; see the notes after them.", "values": {"curie_temperature_K": 87, "mean_field_temperature_K": 130, "curie_weiss_temperature_K": 130, "model_keeps_the_order": true, "magnon_bandwidth_meV": 38, "spin_wave_stiffness_meV_Å2": 52, "exchange_stiffness_pJ_per_m": 0.7, "mean_spins_with_what_they_induce_μB": {"Cr": 4.0}, "chief_couplings": [{"pair": "Cr–Cr", "distance_Å": 4.68, "neighbours": 2, "J_meV": 6.72}, {"pair": "Cr–Cr", "distance_Å": 5.09, "neighbours": 4, "J_meV": 6.07}, {"pair": "Cr–Cr", "distance_Å": 7.79, "neighbours": 2, "J_meV": -2.05}]}, "structure": {"cell": {"a": 7.791, "b": 9.353, "c": 6.545}, "sites": [["Cr", "4a", 0, 0, 0], ["Th", "4c", 0.1213, 0.25, 0.448], ["Se", "4c", 0.4587, 0.25, 0.6428], ["Se", "8d", 0.1677, 0.5579, 0.6714]], "relaxed_in": "r²SCAN", "starting_structure": "a calculated one from the Materials Project"}, "ground_state": {"method": "r²SCAN", "program": "dft", "energy_above_hull_meV_per_atom": 3, "magnetic_order": "ferromagnetic"}, "notes_on_the_results": {"notes": ["They are fitted to E = −Σ J e·e over pairs of unit vectors, so a positive J favours parallel spins. There are 7 couplings, out to 8.0 Å, which take in those of longer bonds. Of the couplings, 4 are too small to tell from none, and taken as none. The fit misses the energies by 0.78 meV per spin, where those energies span 39 meV per spin. So large a misfit could hide weak couplings that matter, so the results are rough.", "All of one atom's couplings add up to: Cr +33.6 meV.", "In the model this order is stable against every small turn, so no spiral, canting or other order lies lower.", "The magnons are from linear spin-wave theory without anisotropy. Their stiffness is the geometric mean of three principal values that run from 30 to 73 meV Å².", "The remaining notes are on the crystal's structure and ground state.", "Learned potentials relaxed some other structures of this formula and put them higher, and DFT didn't calculate them, so one may still be lower.", "Without a U, the gap in r²SCAN of a compound with moments on an open d shell can be several times too narrow."]}, "run_times": {"this_property": ["r²SCAN single point, 20 runs (spin-polarised): from 14 s (20 atoms, 54 k-points) to 58 s (40 atoms, 24 k-points) on 16 vCPUs (AMD EPYC), summing to 12 min.", "UppASD, classical Heisenberg Monte Carlo temperature scan with the model's ground state and spin waves (4 spins and 16 couplings per cell, supercells of some thousands of spins): 16 s on 16 vCPUs (AMD EPYC).", "Together these used 3.2 vCPU-hours."]}}